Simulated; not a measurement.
{"formula": "Sr2AlSbO6", "space_group": "Fm-3m", "property": "Seebeck coefficient against doping and temperature", "of": {"carriers": "electrons"}, "method": {"name": "Boltzmann equation at a constant relaxation time, on r²SCAN's bands with spin–orbit coupling", "program": "The DFT code and BoltzTraP2 26.3.1"}, "notes": ["BoltzTraP2 interpolated the bands from 66 k-points that symmetry leaves distinct, and misses further points near the edges by about 1 meV.", "Each mass is that of one parabolic band with as many electrons and the same conductivity or Seebeck coefficient.", "While one sign of carrier conducts, the coefficient depends on how the relaxation time changes with energy, and not on its length. The second set of values has scattering in proportion to the density of states, which in doped crystals missed measurements by more, nearly always falling short, and sometimes had the wrong sign.", "The highest power factor is sought among the dopings of 10¹⁷ to 10²¹ per cm³ that give the coefficient the carriers' own sign, and leave the Fermi level within 0.5 eV of the gap.", "Doping only moves the Fermi level in the static crystal's bands, which is crude at 10²¹ per cm³. Phonon drag and polarons are left out, and whether the crystal can be so doped or so heated isn't calculated.", "The remaining notes are on the crystal's structure and ground state.", "The gap in r²SCAN is typically 20 to 30% too narrow, by our tests."], "caution": "Some of these results are doubtful; see the notes after them.", "structure": {"cell": {"a": 7.771}, "sites": [["Sr", "8c", 0.25, 0.25, 0.25], ["Al", "4a", 0, 0, 0], ["Sb", "4b", 0.5, 0.5, 0.5], ["O", "24e", 0.2464, 0, 0]], "relaxed_in": "r²SCAN", "starting_structure": "a calculated one from the Open Quantum Materials Database"}, "values": {"net_doping_per_cm3": [1e+18, 1e+19, 1e+20, 1e+21], "seebeck_coefficient_microvolt_per_K": {"300 K": [-351, -166, -47, null], "600 K": [-441, -248, -90, null], "900 K": [-495, -300, -126, null]}, "seebeck_coefficient_with_scattering_by_density_of_states_microvolt_per_K": {"300 K": [-302, -126, -27, null], "600 K": [-391, -201, -57, null], "900 K": [-443, -249, -85, null]}, "conductivity_over_relaxation_time_1e18_per_ohm_m_s": {"300 K": [0.084, 0.83, 7.6, null], "600 K": [0.081, 0.8, 7.5, null], "900 K": [0.078, 0.78, 7.3, null]}, "fermi_level_above_the_conduction_band_bottom_eV": {"300 K": [-0.04, 0.04, 0.22, null], "600 K": [-0.13, 0.0, 0.21, null], "900 K": [-0.25, -0.06, 0.2, null]}, "conductivity_mass_in_electron_masses": {"300 K": [0.34, 0.34, 0.37, null], "600 K": [0.35, 0.35, 0.38, null], "900 K": [0.36, 0.36, 0.38, null]}, "seebeck_mass_in_electron_masses": {"300 K": [0.33, 0.33, 0.34, null], "600 K": [0.33, 0.33, 0.34, null], "900 K": [0.34, 0.34, 0.35, null]}, "highest_power_factor_over_relaxation_time_1e10_W_per_m_K2_s": {"300 K": 2.4, "600 K": 6.5, "900 K": 12}, "doping_at_that_power_factor_per_cm3": {"300 K": 2e+19, "600 K": 5e+19, "900 K": 9e+19}, "seebeck_coefficient_at_that_power_factor_microvolt_per_K": {"300 K": -130, "600 K": -134, "900 K": -136}, "gap_of_these_bands_eV": 3.14}, "ground_state": {"method": "r²SCAN", "program": "dft", "energy_above_hull_meV_per_atom": 0, "magnetic_order": "none"}, "notes_on_the_results": {"notes": ["The bands have a gap of 3.14 eV, against a gap of 3.14 eV without spin–orbit coupling.", "Within 0.3 eV of their bottom, the conduction bands have minima at Γ (one valley).", "A null Seebeck coefficient at one doping is where the Fermi level would lie over 0.5 eV beyond the gap, which wasn't calculated."], "on_the_method": {"known_error": "In our only tests with gaps over 1 eV in r²SCAN, on three oxides and TiCoSb, whose gaps reach 2.2 eV, it fell short of all 14 measured coefficients, typically by a third."}}, "run_times": {"this_property": ["r²SCAN+SOC single point with band energies, 2 runs (10 atoms, 5×5×5 k-mesh): 9 s (bands at 10 k-points) and 12 s (bands at 20 k-points) on 4 vCPUs (AMD EPYC).", "r²SCAN+SOC single point with band energies (10 atoms, 5×5×5 k-mesh, bands at 64 k-points): 9 s on 16 vCPUs (AMD EPYC).", "BoltzTraP2, band interpolation and Boltzmann transport (10 atoms, 7 bands, 66 irreducible k-points): 6 s on 4 vCPUs (AMD EPYC).", "BoltzTraP2, band interpolation and search for valleys (10 atoms, 7 bands, 66 irreducible k-points): 3 s on 4 vCPUs (AMD EPYC).", "Together these used 4.4 vCPU-minutes."]}}